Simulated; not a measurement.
{"formula": "KCoF3", "space_group": "Pm-3m", "property": "the optical frequencies, with the atoms that move in each", "method": {"name": "lattice dynamics at Γ, starting from the crystal as relaxed in PBE0", "program": "our DFT code", "run_in": "PBE0", "as_run": ["Our DFT code calculated the vibrations at Γ by perturbation theory in PBE0, for the relaxed crystal, in its magnetic order and averaged over that order's domains. The force constants come from a coarser k-mesh than usual, on which soft polar vibrations come out too soft."], "in_general": "The harmonic frequencies at the zone centre of the primitive cell are calculated in the ground state's own method and magnetic order, for a metal or an insulator. They leave out the longitudinal shift, anharmonicity and the rest of the zone, so they can't show that a crystal is stable. Against 15 or more crystals' measurements, r²SCAN's and HSE06's highest frequency was typically 2 or 3% off, more if soft. Our DFT code gives the force constants, or VASP the forces on displaced atoms, from which our own scripts take them. The scripts impose the crystal's symmetry and the acoustic sum rule, and find the modes."}, "notes": ["Our DFT code calculated the vibrations at Γ by perturbation theory in PBE0, for the relaxed crystal, in its magnetic order and averaged over that order's domains. The force constants come from a coarser k-mesh than usual, on which soft polar vibrations come out too soft."], "values": {"lowest_optical_vibration_at_Γ_in_cm⁻¹": 120, "highest_vibration_at_Γ_without_the_longitudinal_shift_in_cm⁻¹": 414}, "structure": {"cell": {"a": 4.083}, "sites": [["K", "1a", 0, 0, 0], ["Co", "1b", 0.5, 0.5, 0.5], ["F", "3c", 0, 0.5, 0.5]], "relaxed_in": "PBE0", "starting_structure": "a measured one from the Crystallography Open Database"}, "notes_on_the_results": {"notes": ["Optical vibrations at Γ in cm⁻¹, each with the element that has the largest share of its kinetic energy: 120 (×3, 74% K), 167 (×3, 100% F), 220 (×3, 61% F), 414 (×3, 86% F).", "Each element's frequency in cm⁻¹, if one of its atoms moved in every primitive cell, all in step, with the other atoms held, as a root mean square over sites and directions: K 105, Co 208 and F 263. The root mean square of all the frequencies at Γ, with the three acoustic ones as zero, is 229 cm⁻¹."]}, "run_times": {"this_calculation": ["Our DFT code, PBE0 DFPT Γ-point phonons with their ground state (10 atoms, 3×3×3 k-mesh, spin-polarised): 5.5 min on 16 vCPUs (AMD EPYC)."]}}